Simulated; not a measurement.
{"formula": "Y3Mg2Au3Zn", "space_group": "Amm2", "property": "optical response and colour of a metal", "method": {"name": "r²SCAN", "program": "dft", "known_error": "In our tests on 21 metals, its reflectance near 633 nm missed the measured one by 4 percentage points in the median, but by 19 to 28 in copper, TiN and AuAl₂, and in an earlier test by 38 in VN."}, "notes": ["The spectrum is that of independent particles, without local fields or spin–orbit coupling. The free electrons' damping isn't calculated, but taken as 0.1 eV. The transitions between bands are smeared by 0.1 eV, and their lifetimes, which would smooth peaks and dips, are left out.", "A reflectance is a flat surface's at normal incidence, and the colour is that of its mirror reflection in daylight. They and ε are means over polarisations. The film is free-standing and has that mean ε, and the sunlight is AM1.5G. The sphere is far smaller than the wavelength, and a value for a range is a mean over photon energy. The dip is the lowest clear local minimum from 390 to 750 nm, and its place is only rough.", "r²SCAN puts the filled d bands of Au too high, so any transitions from them begin too low, in a true metal by some tenths of an eV.", "The lowest plasmon is taken as the first energy at which ε₁ rises through zero with an ε₂ under 2, or under 5 if that zero is sharp. The strongest peak of energy loss can lie far higher. Over 8 eV ε₁ often grazes zero, so the plasmon can be many eV wide, and another zero could have counted. Its energy hasn't been tested against measurement."], "values": {"unscreened_plasma_energy_of_free_electrons_eV": 3.9, "least_unscreened_plasma_energy_over_polarisations_eV": 3.11, "polarisation_of_plasmon_and_onset": "along a", "lowest_plasmon_eV": 12.23, "interband_onset_eV": null, "reflectance_percent": {"450 nm": 58, "550 nm": 63, "633 nm": 59, "650 nm": 58}, "permittivity_at_633_nm": {"ε1": -4.2, "ε2": 21}, "dip_in_reflectance": {"wavelength_nm": 720, "reflectance_percent": 54}, "interband_ε2": {"0.5 eV": 72, "0.75 eV": 48, "1 eV": 29, "1.25 eV": 23, "1.5 eV": 17, "2 eV": 20, "3 eV": 7.3, "5 eV": 6.7}, "plasmonic_quality_−ε1/ε2_at_633_nm": 0.2, "colour_CIELAB": {"L*": 83, "a*": -4, "b*": 4, "C*": 6}, "sunlight_absorbed_by_an_opaque_piece_percent": 37, "daylight_through_a_10_nm_film_percent": 25, "width_of_hyperbolic_range_eV": 0.0, "absorption_of_a_small_sphere_in_water_um2_per_um3": {"400 to 700 nm": 23, "700 to 1350 nm": 6.2}, "mean_interband_ε2_from_800_to_2500_nm": 35}, "structure": {"cell": {"a": 4.029, "b": 13.064, "c": 7.49}, "sites": [["Y", "2a", 0, 0, 0], ["Y", "4d", 0, 0.1987, 0.3639], ["Mg", "4e", 0.5, 0.1211, 0.6969], ["Au", "2a", 0, 0, 0.5697], ["Au", "4e", 0.5, 0.1688, 0.0699], ["Zn", "2b", 0.5, 0, 0.3225]], "relaxed_in": "r²SCAN", "starting_structure": "a guess, made by putting other elements into another crystal's structure, and relaxing or resizing it with learned potentials"}, "ground_state": {"method": "r²SCAN", "program": "dft", "energy_above_hull_meV_per_atom": 0, "magnetic_order": "none"}, "notes_on_the_results": {"notes": ["The free electrons' plasma energy is 3.90 eV (4.9 along a, 3.4 along b and 3.1 along c). The plasmon is given for light polarised along a, where the crystal conducts best. That polarisation's ε₁ first rises through zero at 4.09 eV, but with an ε₂ of 4.7 that is too damped to count as a plasmon. With such a loss a zero counts only if its width is under a fifth of its energy, and this one's width is 2.16 eV. The lowest zero that is sharp, or has little loss, is the plasmon at 12.23 eV.", "Up to 8 eV, the mean ε₂ of the transitions between bands has local peaks of 6.7 at 5.0 eV and 5.0 at 6.8 eV. For light polarised along a, the ε₂ of the transitions between bands is already over 1 at 0.3 eV, the lowest energy that is looked at, so no onset is given. A clear window, in which it stays under 1 just above the plasmon, is looked for only where the plasmon lies under 5 eV.", "At 633 nm, depending on the polarisation, it reflects 62% along a, 59% along b and 55% along c, a contrast of 6 points by the unrounded values.", "Between 0.5 and 5 eV, a small sphere of it in water absorbs with its most prominent peak at 3.88 eV, where its cross-section for each volume is 76 μm² per μm³ and ε is −1.7 + 4.3i for the polarisation that absorbs most. The sphere's plasmon needs ε₁ near −3.5 and a small ε₂.", "From 4.86 eV to 5.21 eV, ε₁ is negative for one polarisation and positive for another, and that is the widest of several such stretches. But to count as hyperbolic it has to be larger in size than ε₂ in both, and no such range is 0.05 eV wide. Within that stretch it comes nearest at 5.04 eV, where ε is −0.16 + 8.0i along a, 0.42 + 5.9i along b and −0.44 + 6.3i along c."]}, "run_times": {"this_property": ["r²SCAN single point with independent-particle optics (9 atoms, 288 k-points, 71 empty bands): 58 min on 4 vCPUs (AMD EPYC)."]}}